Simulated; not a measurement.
{"formula": "NH4PH2Se2", "space_group": "Cmme", "property": "spin–orbit splittings at the band edges", "method": {"name": "r²SCAN with spin–orbit coupling", "program": "dft", "known_error": "In our tests on 11 semiconductors with no atom heavier than tellurium, r²SCAN's split-off energies were typically 5% under the measured ones (in Carrier and Wei, arXiv:cond-mat/0403409), while its gaps are usually too narrow, and its spin splittings have had only one test against measurement (Sakano et al., arXiv:1205.3005)."}, "notes": ["The bands, and so the gap, were made self-consistent with spin–orbit coupling, with no atom moved.", "The crystal has an inversion, which with time reversal keeps every level twofold, so no band's spins are split.", "Coordinates of k are in the reciprocal axes of the conventional cell.", "The remaining notes are on the crystal's structure and ground state.", "In a crystal of molecules, the gap in r²SCAN+rVV10 was typically 35 to 45% narrower than by G₀W₀ in our tests."], "values": {"r²SCAN_gap_without_the_coupling_eV": 2.26, "r²SCAN_gap_with_the_coupling_eV": 2.26, "valence_top_at": "zone-boundary point k = (0, 1, 0)", "conduction_bottom_at": "near k = (0, 0, 0.04)", "valence_spin_splitting_meV": 0, "valence_spin_splitting_coefficient_α_eV_Å": 0, "conduction_spin_splitting_meV": 0, "conduction_spin_splitting_coefficient_α_eV_Å": 0}, "structure": {"cell": {"a": 9.033, "b": 14.168, "c": 4.281}, "sites": [["N", "4a", 0.25, 0, 0], ["H", "8n", 0.1198, 0.25, 0.0608], ["H", "16o", 0.1845, 0.0421, 0.8606], ["P", "4g", 0, 0.25, 0.272], ["Se", "8m", 0, 0.1156, 0.5119]], "relaxed_in": "r²SCAN+rVV10", "starting_structure": "a calculated one, made by putting other elements into a structure from the Materials Project or the Crystallography Open Database and relaxing it with the learned potential PET-OMat"}, "ground_state": {"method": "r²SCAN+rVV10", "program": "dft", "energy_above_hull_meV_per_atom": 0, "magnetic_order": "none"}, "notes_on_the_results": {"notes": ["Without the coupling, neither edge is a threefold level that lies clear of the other bands, so no split-off energy is given."]}, "run_times": {"this_property": ["r²SCAN single point, 2 runs (20 atoms): 9 s (32 k-points) and 17 s (144 k-points) on 4 vCPUs (Intel Xeon).", "r²SCAN single point with band energies (20 atoms, 32 k-points, bands at 64 k-points): 8 s on 16 vCPUs (Intel Xeon).", "r²SCAN single point with band energies (20 atoms, 32 k-points, bands at 26 k-points): 13 s on 4 vCPUs (Intel Xeon).", "r²SCAN+SOC single point with band energies (20 atoms, 32 k-points, with a search for the band edges over many further k-points): 8 s on 16 vCPUs (Intel Xeon).", "Together these used 6.9 vCPU-minutes."]}}